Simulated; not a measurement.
{"formula": "BaZr2F10", "space_group": "C2/c", "property": "large polarons", "method": {"name": "r²SCAN, by Fröhlich's model and Feynman's solution of it, from the band masses, the Born charges and the vibrations at Γ", "program": "dft", "known_error": "In our tests on six simple semiconductors and halides, the electrons' coupling lay within 20% of the value that follows from measurements in five (listed by Devreese, arXiv:cond-mat/0004497) and was half of it in CuCl (whose measured phonon we took from memory), and holes, edges of d or f bands and compounds of Pb, Bi or Po weren't tested."}, "notes": ["Masses are in electron masses, at the polar phonons' energy from each band edge, and α is the Fröhlich coupling. The model leaves out short-range forces, which can trap a carrier whatever its α.", "Here k is in the reciprocal vectors of the cell that is given.", "The remaining notes are on the crystal's structure and ground state.", "The gap of a halide in r²SCAN is typically 25 to 35% too narrow, by our tests."], "structure": {"cell": {"a": 6.074, "b": 15.644, "c": 8.779, "beta": 106.65}, "sites": [["Ba", "4e", 0, 0.0699, 0.25], ["Zr", "8f", 0.1874, 0.3447, 0.0972], ["F", "4e", 0, 0.2988, 0.25], ["F", "4e", 0, 0.7987, 0.25], ["F", "8f", 0.1121, 0.3602, 0.5636], ["F", "8f", 0.1487, 0.2068, 0.0701], ["F", "8f", 0.194, 0.0552, 1.0001], ["F", "8f", 0.2412, 0.4328, 0.2663]], "relaxed_in": "r²SCAN", "starting_structure": "a measured one from the Crystallography Open Database"}, "values": {"electron_frohlich_coupling": 13.7, "electron_polaron_binding_meV": null, "electron_polaron_mass_m_e": null, "hole_frohlich_coupling": 27.1, "hole_polaron_binding_meV": null, "hole_polaron_mass_m_e": null, "mean_longitudinal_polar_phonon_meV": 44}, "ground_state": {"method": "r²SCAN", "program": "dft", "energy_above_hull_meV_per_atom": 14, "magnetic_order": "none"}, "notes_on_the_results": {"notes": ["ε∞ is 2.32 and ε₀ is 8.05, and 1/ε∞ − 1/ε₀, as a mean over directions, is 0.307. The longitudinal polar modes that screen most lie between 15 and 78 meV. One mean stands for them only roughly.", "Electrons, at Γ: the conductivity mass is 4.1, and α uses ⟨√m⟩² = 5.8. Summed over the polar modes, α is 13.69, and with a mean phonon of 44 meV the length √(ħ/2mω) is 3.9 Å. The polaron is bound by 999 meV, and its mass is 5500. With the band's anisotropy, the coupling adds to the polaron's mass, to first order, as α = 19.84 would in a round band. By direction and band, the masses run from about 1.9 to 210 or more, so one mass stands for them only roughly. The polaron's binding and mass count as no value, since so strongly coupled a carrier may well trap itself and hop, which a large polaron's model doesn't describe. Many carriers would lie further from the edge than the band was followed, so the conductivity mass and the polaron's mass are rough.", "Holes, at a point near k = (0.39, 0, 0): the conductivity mass is 26, and α uses ⟨√m⟩² = 23. Summed over the polar modes, α is 27.11, and with a mean phonon of 44 meV the length √(ħ/2mω) is 1.9 Å. The polaron is bound by 3570 meV, and its mass is 360000. With the band's anisotropy, the coupling adds to the polaron's mass, to first order, as α = 34.63 would in a round band. By direction and band, the masses run from about 7.6 to 51 or more, so one mass stands for them only roughly. The polaron's binding and mass count as no value, since so strongly coupled a carrier may well trap itself and hop, which a large polaron's model doesn't describe. Many carriers would lie further from the edge than the band was followed, so the conductivity mass and the polaron's mass are rough. At Γ the valence bands are within 0.02 eV of this edge, so these carriers' values are rough.", "Each band within 0.12 eV of an edge is calculated out to 0.4 Å⁻¹ from it, and interpolated smoothly between the calculated directions. The conductivity mass is from the carriers' mean squared speed in those bands, by Boltzmann's weights. Their kT is set to two fifths of the phonons' energy, so that a parabolic band's current would be carried at that energy.", "For the coupling and the range of masses, a band is taken as a parabola in each direction, which understates α and the polaron's mass where it flattens further out. Where it doesn't reach the phonons' energy, the parabola is fitted where it comes nearest to that, and is rough. In the coupling, a split-off band counts by its Boltzmann factor at 300 K, or is left out if it's over 0.04 eV away and flat in some direction. A polaron's mass is the conductivity mass times the factor that Feynman's whole solution gives for the ellipsoid that best fits its band."]}, "run_times": {"this_property": ["r²SCAN DFPT Γ-point phonons, permittivity and Born charges with their ground state (26 atoms, 24 k-points, further k-points of its own for the field's response): 78 s on 16 vCPUs (AMD EPYC).", "r²SCAN single point with band energies, 2 runs (26 atoms, 24 k-points): 25 s (bands at 105 k-points) and 28 s (bands at 196 k-points) on 16 vCPUs (AMD EPYC).", "Together these used 35 vCPU-minutes."]}}